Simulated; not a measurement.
{"formula": "HfTi4Al", "space_group": "Cmmm", "property": "magnetic moments under pressure", "method": {"name": "r²SCAN, from cells of slightly less and more volume with the shape and atoms relaxed, at 0 K", "program": "dft", "known_error": "In our tests of r²SCAN on three strongly magnetic metals, the net moment's fall with pressure was within 12% of the measured one in two of them, but three times too small in YFe₂, and in 29 crystals whose d ln m/d ln V was 1 or more, another meta-GGA found no magnetic order in half, and typically differed by a factor of two in the rest."}, "notes": ["The values leave out spin–orbit coupling."], "caution": "The crystal's structure or ground state is in some doubt; see the notes after the results.", "structure": {"cell": {"a": 4.161, "b": 12.388, "c": 4.125}, "sites": [["Hf", "2a", 0, 0, 0], ["Ti", "4i", 0, 0.3297, 0], ["Ti", "4j", 0, 0.1676, 0.5], ["Al", "2c", 0.5, 0, 0.5]], "relaxed_in": "r²SCAN", "starting_structure": "a calculated one from the Alexandria database"}, "values": {"log_moment_slope_with_log_volume": 18.4, "hydrostatic_bulk_modulus_GPa": 101}, "ground_state": {"method": "r²SCAN", "program": "dft", "energy_above_hull_meV_per_atom": 68, "magnetic_order": "antiferromagnetic", "kind_of_order_is_decided_in_this_method": false}, "notes_on_the_results": {"notes": ["With 0.5% less and more volume (steps of 0.005 in ln V), and the shape and atoms relaxed, in the same magnetic order, the pressure changes by +0.511 and −0.504 GPa, which is a bulk modulus of 101 GPa. Each 1% of volume changes a by 0.47%, b by 0.23% and c by 0.30%.", "The integral of the spin density's size, which is 0.26 μB per atom, changes by −9.57% when squeezed and by +8.80% when stretched, so d ln m/d ln V is 18.37.", "The usual steps of 2%, with a looser tolerance on the forces, were set aside, since a cell's spin density had fallen by over half, or doubled. That may be the crystal's own response, in which case these results hold only for small changes of volume, or it may be numerical, as where a run ends in a higher electronic state.", "The three cells that give the values were all relaxed in the DFT code. The run times, inputs and messages also cover those of the larger steps.", "The remaining notes are on the crystal's structure and ground state.", "The magnetic order is undecided, since the lowest states are too close to rank with confidence. DFT often gives a metal weak moments that the real one lacks, so this one's may not be real."]}, "run_times": {"this_property": ["r²SCAN relaxation in a fixed cell, 10 runs (6 atoms, 768 k-points, spin-polarised): from 22 s (2 steps) to 82 s (3 steps) on 16 vCPUs, summing to 7.5 min.", "r²SCAN relaxation in a fixed cell, 3 runs (6 atoms, 768 k-points, spin-polarised, 3 steps): 2.5 to 7.8 min each on 4 vCPUs (Intel Xeon), summing to 14 min.", "Together these used 2.9 vCPU-hours."]}}